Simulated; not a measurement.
{"material": "amorphous SiO₂/largely crystalline HfO₂ with an oxide layer of 75% Al and 25% Ti", "family": "dipole layers between amorphous silica and largely crystalline hafnia", "design": {"dopant": "Al", "codopant": "Ti", "share": 25}, "added_cations_1e14_per_cm2": {"Al": 5.44, "Ti": 1.81}, "method": "Learned potentials made this structure. NEP89 quenched the two films, and PET-MAD relaxed them, and then, with every mass set to 25 u, melted the middle of the stack at 5000 K, held it at 3200 K for 4.5 ps, cooled it to 1400 K in 9 ps and then to 100 K, and relaxed it. r²SCAN at 500 eV (PAW, Γ point, dipole correction) then relaxed it for up to 12 steps, towards 0.12 eV/Å. Atoms tagged 0 stayed where the potentials put them, and those tagged 2 moved as one body. The undoped stacks' and crystalline oxides' values were calculated beforehand in the DFT code, with the same PAW files. A threshold shift is the vacuum step of a blank, which is the same stack with a layer of HfO₂, less this stack's.", "check_against_measurements": "This method missed its check: for six elements, differences between mean shifts were 0.32 V off, where 0.25 was allowed and predicting no change gives 0.44. That supports a large change's direction, and not its size. The other quantities are unchecked. Measured with Al alone, in other stacks: +40 mV for each 10¹⁴/cm² (Suarez-Segovia et al., IEEE Electron Device Letters), and +0.12 V for 0.56 nm of its oxide (Zheng et al., IEEE Transactions on Electron Devices, 2022). Measured with Ti alone, in other stacks: about +0.25 V for 1 nm of its oxide (Maeng et al., Applied Physics Letters 96, 082905, 2010).", "limits": "There is no silicon channel, gate metal or fixed charge, and the layer was put at the interface by hand. The potentials have no explicit long-range electrostatics. PET-MAD's energies favour large dipoles more than r²SCAN's do, so it probably exaggerates differences between layers. The slab's free faces can set its gap. The melt's height is fixed by an assumed volume for each oxide, which the added thickness mostly repeats.", "note": "This is one small glass. Its step scatters from glass to glass by 0.6 to 1.2 V, depending on the layer, so only the mean of many is a prediction. A state's shares are as the DFT code divides it among the atoms, and another division would give other shares.", "zero_of_the_shifts": "The blank only adds HfO₂ to HfO₂, which should shift nothing, yet its vacuum step lies 0.26 ± 0.05 V from that of the stack with no layer, for an unknown cause. So the zero of these shifts is unsure by about that much, and those from the blank were mostly more negative than the measured ones.", "threshold_shift_of_all_cells_V": {"mean": 0.167, "standard_error": 0.069, "cells": 128, "mean_from_the_stack_with_no_layer": 0.431}, "r2SCAN": {"vacuum_step_hafnia_less_silica_eV": -1.172, "slab_gap_eV": 3.208, "highest_filled_state_shares": {"O": 0.95, "Si": 0.0, "Hf": 0.04, "Al": 0.0, "Ti": 0.0}, "lowest_empty_state_shares": {"O": 0.19, "Si": 0.0, "Hf": 0.03, "Al": 0.01, "Ti": 0.78}, "threshold_shift_V": -0.421, "largest_force_left_eV_per_angstrom": 0.105, "dopants": {"Al": {"effective_coordination_number": 4.16, "oxygen_bond_angstrom": 1.797, "share_of_its_oxygens_on_Si": 0.35, "share_of_its_oxygens_on_Hf": 0.45}, "Ti": {"effective_coordination_number": 3.85, "oxygen_bond_angstrom": 1.851, "share_of_its_oxygens_on_Si": 0.0, "share_of_its_oxygens_on_Hf": 0.5}}, "Si_O_Si_bridges": 44, "oxygens_on_one_Si": 8, "O_O_bonds": 0}, "structure_from_the_learned_potentials": {"cell_angstrom": [10.5, 10.5, 29.0], "elements": "O O O Si O O Si O O Si Si Si O O Si Si O Si O Si O Si Si Si O O Si O Si O O O Si Si O O Si O O Si O O Si O O O O O O O O O O Si O Si Si O O Si O O O O O O O O Si O O O O O O O Hf Hf Hf Hf Hf Hf O Hf O Hf O O O O Hf O Hf O O O Hf O O Hf O O O O O O Hf Hf O O O O Hf Hf O O O O O O O O O O Hf O O O O O Hf Hf Hf Hf O Hf O Hf O O O O O Hf Al Al O O Al O O Al O O O Al Ti O O Ti Al O O O O", "tags": "100100001000001110111101111100100010100001000010111100110001100001110101211222212111111212221122221122111111212121212111212221212211222212121221111111111111111111111", "positions_angstrom": [[1.608, 9.925, 13.146], [1.394, 6.51, 7.656], [8.62, 4.161, 5.399], [0.13, 6.969, 11.539], [8.257, 10.079, 8.939], [5.277, 7.773, 5.871], [3.845, 8.242, 6.439], [9.301, 0.424, 6.837], [5.147, 8.16, 10.513], [4.896, 7.31, 9.15], [1.675, 0.043, 9.025], [8.517, 4.153, 8.527], [9.757, 8.275, 7.57], [2.667, 0.768, 7.988], [7.651, 10.21, 10.411], [7.156, 2.297, 11.287], [5.832, 2.029, 12.226], [6.628, 7.547, 6.725], [4.575, 5.875, 9.868], [2.582, 0.187, 12.083], [4.081, 2.071, 10.15], [7.306, 7.195, 15.221], [4.367, 3.67, 6.442], [5.341, 9.371, 11.589], [6.137, 9.445, 13.03], [1.549, 6.92, 12.317], [8.163, 5.025, 11.394], [7.914, 8.858, 11.28], [2.022, 5.938, 6.274], [6.277, 7.185, 8.292], [6.04, 10.416, 10.526], [3.202, 4.806, 6.307], [3.911, 0.792, 6.977], [8.727, 9.536, 7.488], [6.536, 2.665, 9.796], [3.847, 7.892, 8.043], [8.527, 8.562, 12.762], [3.892, 2.138, 6.019], [4.679, 3.568, 8.031], [0.535, 7.675, 8.377], [0.061, 2.708, 6.568], [8.078, 3.482, 11.908], [7.195, 4.681, 6.07], [7.486, 8.92, 6.657], [1.434, 8.998, 8.621], [0.747, 5.16, 5.557], [7.902, 7.39, 13.694], [3.81, 9.864, 6.196], [0.175, 7.143, 9.911], [8.184, 1.036, 11.184], [3.849, 9.698, 12.071], [3.135, 1.687, 12.492], [7.202, 4.192, 7.607], [10.064, 4.243, 6.219], [9.494, 5.81, 11.919], [5.03, 5.527, 11.411], [5.148, 2.332, 8.96], [7.341, 6.294, 6.008], [0.371, 0.977, 8.824], [4.333, 2.478, 11.703], [1.979, 0.17, 10.594], [2.702, 7.331, 5.684], [9.688, 4.899, 7.67], [8.979, 2.593, 8.644], [5.714, 4.137, 5.592], [10.04, 8.288, 12.319], [4.364, 4.079, 11.772], [8.367, 5.026, 9.814], [9.943, 1.676, 7.692], [4.484, 6.467, 12.564], [5.21, 1.019, 7.973], [10.163, 9.981, 16.315], [9.85, 0.877, 23.601], [2.848, 9.698, 16.248], [5.821, 6.519, 15.202], [1.101, 3.27, 21.585], [2.854, 4.688, 22.066], [1.101, 2.025, 23.173], [8.107, 7.27, 23.176], [9.681, 5.827, 17.675], [6.353, 4.689, 22.066], [8.064, 3.186, 19.489], [2.814, 4.478, 19.898], [7.897, 8.413, 19.524], [1.253, 10.02, 18.131], [2.763, 1.005, 17.459], [4.098, 7.237, 17.53], [8.113, 8.519, 21.593], [6.313, 4.312, 19.969], [1.103, 5.798, 21.786], [9.854, 9.934, 22.079], [1.105, 8.519, 21.593], [0.968, 3.202, 19.429], [9.413, 7.124, 19.046], [9.857, 8.566, 23.555], [2.852, 8.568, 23.549], [8.102, 2.023, 23.171], [2.851, 3.32, 23.541], [2.935, 9.648, 19.967], [4.53, 8.474, 16.131], [9.852, 3.319, 23.546], [4.602, 0.549, 21.782], [8.262, 1.861, 17.459], [9.826, 1.926, 19.582], [6.336, 7.277, 19.243], [4.251, 4.415, 17.771], [4.705, 8.406, 19.458], [2.754, 5.825, 18.291], [4.604, 5.802, 21.778], [3.369, 7.597, 14.61], [6.35, 3.319, 23.537], [9.848, 4.454, 19.935], [2.851, 9.936, 22.075], [6.448, 0.647, 17.625], [2.857, 6.125, 23.594], [4.979, 9.676, 17.772], [8.105, 0.546, 21.787], [1.021, 4.728, 17.9], [9.912, 9.626, 19.884], [2.741, 2.026, 19.226], [2.852, 0.879, 23.597], [8.459, 6.625, 16.205], [1.1, 0.547, 21.788], [4.6, 3.276, 21.582], [6.352, 9.937, 22.074], [6.404, 1.922, 19.29], [6.354, 6.126, 23.593], [4.659, 1.863, 17.508], [8.108, 3.27, 21.585], [8.105, 5.799, 21.782], [9.78, 0.392, 18.163], [4.683, 3.136, 19.403], [4.601, 2.025, 23.167], [4.606, 7.272, 23.172], [9.853, 6.124, 23.598], [9.854, 4.685, 22.07], [0.737, 1.907, 17.454], [1.104, 7.271, 23.177], [6.392, 3.502, 15.962], [6.355, 8.568, 23.546], [1.21, 7.413, 17.619], [4.604, 8.524, 21.59], [6.35, 0.879, 23.595], [1.302, 8.547, 19.531], [1.936, 8.108, 13.586], [10.46, 10.071, 14.523], [8.257, 4.429, 17.865], [6.703, 8.695, 15.642], [1.17, 8.91, 16.552], [8.7, 9.866, 13.822], [2.843, 7.142, 19.748], [8.091, 3.339, 16.441], [8.0, 9.839, 18.067], [9.717, 3.681, 15.761], [0.326, 1.334, 14.634], [6.959, 10.052, 14.484], [4.589, 3.496, 16.156], [2.697, 2.442, 15.975], [0.752, 8.416, 14.864], [0.739, 2.619, 15.72], [4.383, 6.142, 14.233], [6.426, 0.72, 15.616], [3.894, 4.636, 14.965], [6.665, 5.6, 11.611], [6.271, 9.706, 20.032]]}, "structure_after_r2SCAN": {"cell_angstrom": [10.5, 10.5, 29.0], "elements": "O O O Si O O Si O O Si Si Si O O Si Si O Si O Si O Si Si Si O O Si O Si O O O Si Si O O Si O O Si O O Si O O O O O O O O O O Si O Si Si O O Si O O O O O O O O Si O O O O O O O Hf Hf Hf Hf Hf Hf O Hf O Hf O O O O Hf O Hf O O O Hf O O Hf O O O O O O Hf Hf O O O O Hf Hf O O O O O O O O O O Hf O O O O O Hf Hf Hf Hf O Hf O Hf O O O O O Hf Al Al O O Al O O Al O O O Al Ti O O Ti Al O O O O", "tags": "100100001000001110111101111100100010100001000010111100110001100001110101211222212111111212221122221122111111212121212111212221212211222212121221111111111111111111111", "positions_angstrom": [[1.444, 10.067, 13.06], [1.394, 6.51, 7.656], [8.62, 4.161, 5.399], [-0.01, 7.012, 11.505], [8.257, 10.079, 8.939], [5.277, 7.773, 5.871], [3.845, 8.242, 6.439], [9.301, 0.424, 6.837], [5.058, 8.205, 10.468], [4.896, 7.31, 9.15], [1.675, 0.043, 9.025], [8.517, 4.153, 8.527], [9.757, 8.275, 7.57], [2.667, 0.768, 7.988], [7.549, 10.207, 10.36], [7.126, 2.296, 11.275], [5.797, 2.051, 12.21], [6.628, 7.547, 6.725], [4.579, 5.868, 9.841], [2.505, 0.275, 12.06], [4.067, 2.11, 10.144], [7.032, 7.388, 15.164], [4.367, 3.67, 6.442], [5.217, 9.432, 11.506], [5.992, 9.524, 12.932], [1.394, 7.006, 12.294], [8.103, 5.022, 11.389], [7.724, 8.827, 11.199], [2.022, 5.938, 6.274], [6.277, 7.185, 8.292], [5.939, 10.461, 10.431], [3.202, 4.806, 6.307], [3.911, 0.792, 6.977], [8.727, 9.536, 7.488], [6.531, 2.674, 9.784], [3.847, 7.892, 8.043], [8.332, 8.607, 12.693], [3.892, 2.138, 6.019], [4.679, 3.568, 8.031], [0.535, 7.675, 8.377], [0.061, 2.708, 6.568], [8.056, 3.473, 11.89], [7.195, 4.681, 6.07], [7.486, 8.92, 6.657], [1.434, 8.998, 8.621], [0.747, 5.16, 5.557], [7.701, 7.472, 13.656], [3.81, 9.864, 6.196], [0.104, 7.141, 9.882], [8.106, 1.003, 11.17], [3.726, 9.74, 12.005], [3.103, 1.742, 12.495], [7.202, 4.192, 7.607], [10.064, 4.243, 6.219], [9.402, 5.836, 11.928], [4.981, 5.546, 11.398], [5.148, 2.332, 8.96], [7.341, 6.294, 6.008], [0.371, 0.977, 8.824], [4.3, 2.518, 11.696], [1.939, 0.259, 10.572], [2.702, 7.331, 5.684], [9.688, 4.899, 7.67], [8.979, 2.593, 8.644], [5.714, 4.137, 5.592], [9.853, 8.344, 12.23], [4.31, 4.113, 11.797], [8.336, 5.021, 9.814], [9.943, 1.676, 7.692], [4.399, 6.565, 12.454], [5.21, 1.019, 7.973], [9.831, 10.247, 16.086], [9.438, 1.187, 23.34], [2.499, 9.94, 16.051], [5.534, 6.733, 15.123], [0.689, 3.58, 21.324], [2.441, 4.997, 21.805], [0.689, 2.335, 22.912], [7.694, 7.579, 22.915], [9.337, 6.056, 17.701], [5.941, 4.998, 21.805], [7.645, 3.451, 19.224], [2.414, 4.766, 19.656], [7.508, 8.724, 19.277], [0.864, 10.282, 17.91], [2.364, 1.257, 17.208], [3.726, 7.513, 17.321], [7.7, 8.829, 21.333], [5.902, 4.603, 19.701], [0.69, 6.108, 21.525], [9.441, 10.244, 21.818], [0.692, 8.829, 21.332], [0.602, 3.479, 19.165], [9.135, 7.498, 18.965], [9.444, 8.876, 23.294], [2.44, 8.878, 23.288], [7.69, 2.332, 22.91], [2.438, 3.63, 23.28], [2.54, 9.932, 19.706], [4.237, 8.729, 15.936], [9.439, 3.628, 23.285], [4.189, 0.859, 21.521], [7.862, 2.133, 17.245], [9.45, 2.258, 19.32], [5.96, 7.58, 19.002], [3.856, 4.67, 17.547], [4.304, 8.692, 19.218], [2.38, 6.111, 18.058], [4.192, 6.112, 21.517], [3.125, 7.823, 14.434], [5.938, 3.629, 23.276], [9.446, 4.826, 19.616], [2.438, 10.246, 21.814], [6.065, 0.928, 17.393], [2.445, 6.435, 23.333], [4.631, 9.938, 17.532], [7.692, 0.856, 21.526], [0.661, 4.983, 17.648], [9.512, 9.982, 19.651], [2.32, 2.314, 18.968], [2.44, 1.189, 23.336], [8.153, 6.876, 16.198], [0.688, 0.857, 21.527], [4.187, 3.585, 21.322], [5.94, 10.246, 21.814], [6.005, 2.206, 19.061], [5.942, 6.435, 23.332], [4.258, 2.106, 17.287], [7.696, 3.58, 21.324], [7.692, 6.108, 21.521], [9.394, 0.683, 17.914], [4.29, 3.415, 19.166], [4.188, 2.335, 22.906], [4.193, 7.582, 22.912], [9.441, 6.434, 23.338], [9.442, 4.995, 21.81], [0.353, 2.162, 17.16], [0.692, 7.58, 22.916], [5.983, 3.713, 15.737], [5.943, 8.877, 23.285], [0.833, 7.659, 17.431], [4.191, 8.834, 21.329], [5.938, 1.189, 23.334], [0.88, 8.809, 19.296], [1.658, 8.271, 13.494], [10.2, 10.268, 14.324], [7.864, 4.666, 17.609], [6.45, 8.902, 15.519], [0.819, 9.153, 16.374], [8.478, 9.973, 13.664], [2.449, 7.418, 19.528], [7.696, 3.587, 16.188], [7.627, 10.127, 17.816], [9.293, 3.807, 15.437], [0.034, 1.529, 14.324], [6.754, 10.225, 14.347], [4.175, 3.73, 15.943], [2.329, 2.682, 15.725], [0.44, 8.599, 14.718], [0.353, 2.846, 15.408], [4.13, 6.362, 14.109], [6.13, 0.929, 15.386], [3.486, 4.911, 14.8], [6.608, 5.585, 11.616], [5.873, 10.012, 19.771]]}, "run_times": ["melt and quench of 2 cells with the learned potential PET-MAD, 64 runs (165 atoms): 2,324 to 6,083 s each on 4 vCPUs (AMD EPYC, Intel Xeon).", "r²SCAN relaxation, 128 runs (165 atoms): 109 to 715 s each on 16 vCPUs (AMD EPYC, Intel Xeon).", "HSE06 single point, 4 runs (165 atoms): 461 to 932 s each on 16 vCPUs (AMD EPYC, Intel Xeon)."]}